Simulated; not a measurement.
{"formula": "RhIr3", "space_group": "Pm-3m", "property": "band gap", "method": {"name": "HSE06, without phonons or spin–orbit coupling", "program": "dft", "known_error": "In our tests HSE06 closed several narrow gaps, of up to 0.3 eV, and an optical one of 0.75 eV. A zero can also be false where the real crystal has a lower symmetry."}, "values": {"band_gap_eV": 0.0, "band_gap_with_spin_orbit_eV": null}, "structure": {"cell": {"a": 3.832}, "sites": [["Rh", "1a", 0, 0, 0], ["Ir", "3c", 0, 0.5, 0.5]], "relaxed_in": "r²SCAN", "starting_structure": "a calculated one from the Materials Project"}, "ground_state": {"method": "r²SCAN", "program": "dft", "energy_above_hull_meV_per_atom": 10, "band_gap_eV": 0.0, "band_gap_with_spin_orbit_eV": 0.0, "magnetic_order": "none"}, "notes_on_the_results": {"notes": ["HSE06 with spin–orbit coupling wasn't run, since so plain a metal would have no gap with it either.", "The remaining notes are on the crystal's structure and ground state.", "Another structure of this formula, one from the Materials Project in space group I4/mmm, lies 9 meV per atom below the crystal."]}, "run_times": {"this_property": ["HSE06 single point with band energies (4 atoms, 256 k-points, bands at 4 k-points): 13 s on 16 vCPUs (AMD EPYC)."]}}